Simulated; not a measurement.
{"defect": "a vacancy of O", "passivant": "F", "place": "1.2 Å into the amorphous SiO₂ from interface 1, the Ga face, (0001), of GaN under SiO₂", "stack": "SiO₂ on the polar faces of GaN", "series": ["the passivants of one O vacancy (at O241, a vacancy of O) in a stack of SiO₂ on the polar faces of GaN, by the passivant", "F at the O vacancy of amorphous SiO₂ in a stack of SiO₂ on the polar faces of GaN, by its depth at interface 1, the Ga face, (0001), of GaN under SiO₂"], "model": "The clean cell has 266 atoms and is 11.5 × 11.5 Å in the plane. It repeats 12 Å of GaN and 13 Å of amorphous SiO₂, with no vacuum. In the plane the GaN has r²SCAN's lattice constant (a = 3.184 Å). The film is one small, fully bonded network of about 2.3 g/cm³, which stands in for the glass. Interface 1 has 12 Ga–O bonds to the film. Interface 2 has seven N–Si and four N–Ga bonds to the film, with four Ga atoms in the film beside it. Both faces' bonding was chosen by counting electrons, to fill every bond and to offset the crystal's polarisation. The cell has one threefold Ga atom and three threefold O atoms. The cell is one of 48 networks that were annealed by switching bonds under a model of springs, with six H atoms on chosen sorts of site. The learned potential PET-MAD relaxed the lowest, and r²SCAN chose among eight for a low energy, a clean gap, a small field in the channel and a usual density. The cell was aged until 47 anneals and pushes with PET-MAD proposed nothing that r²SCAN put 0.01 eV lower. r²SCAN then relaxed its atoms and its period. A real interface has many local structures, and this is only one.", "method": "Plane-wave PAW DFT in our DFT code, with waves that fade out about a cutoff of 510 eV and end at 561, the one k-point (¼, ¼, ¼) and 0.01 eV of Gaussian smearing. The meta-GGA r²SCAN and the screened hybrid HSE06 each relaxed all the atoms, at a fixed lattice. The learned potential PET-MAD, which knows no charge, relaxed 48 starts of the bare defect and 48 with the passivant, and proposed their forms. Rough neutral single points, and then the relaxed states' orbitals, suggested which charges could be stable with the Fermi level between about -1.0 and 4.8 eV on HSE06's scale below. No charge past ±4 was tried, nor past ±2 in a cell that differs from the clean one only by an O atom or an added H. r²SCAN relaxed the likeliest forms, and any that were built by rule, with the charge +2, +1 or 0 when bare and +1, 0 or −1 with the passivant. In each charge that the bare defect or the passivated one held, it also relaxed any new form among the lowest two that another learned potential found from those forms and 32 or more distortions. For the bare and the passivated defect that search had two rounds, whose starts and forms are counted together, repeats included. The second had more and other distortions, and handed up to twice as many forms to r²SCAN. HSE06 relaxed the lowest of them, and further starts. Each charge's lowest state was then solved again with a free spin and a search for lower electronic states. A charge counts only if it stays at the defect, and its periodic images are removed by this study's own solution of Komsa and Pasquarello's model for layered dielectrics. The single points are only of the charges that HSE06 holds. So small a cell can't show a shallow level. A layer's band edges are calculated apart, in the same functional on a k-mesh, and lined up by the potential at its inner atoms. They are the bulk material's, and lack a thin layer's confinement, though a monolayer's are those of the lone sheet. A crystal's have r²SCAN's shift from spin–orbit coupling, which nothing else has, and a glass's lie in the tails of its bands. No energy has vibrations or temperature.", "known_errors": "Against 10 measured activation energies of H₂'s reaction with dangling bonds and of the H's loss, with zero-point terms, HSE06 was 0.35 eV off on average (16% of their size). That missed our marks, but beat predicting no change between like cases. The others' mean misses were: HISS 0.36 eV (17%), r²SCAN 0.39 eV (18%). At the Si and Ge of a channel, its barriers counted from H₂ in the gas were on average 0.33 eV too low (21%), and its energies to free an H atom 0.48 eV too high (18%). Some of the measured barriers count from H₂ dissolved in the oxide, which could move that first error by 0.1 eV (6%) either way. Those are all in Si, SiGe, SiC or SiO₂, and no other material's, passivant's or step's energy was checked. r²SCAN's anharmonic X–H stretches were on average 2.6% from 12 measured ones, some of them on free surfaces. That failed our check, as it did no better between like cases than predicting no change. Against 10 measured levels of dangling bonds at Si and SiC under SiO₂, HSE06 was 0.58 eV off on average (28% of the gap). That failed our check, as it did no better between like cases than predicting no change. On Si its +1/0 levels were on average 0.31 eV too low (28%), and its 0/−1 levels 0.13 eV too high (12%). On SiC those of a C adatom over a second-layer C, which may not be the measured centre, were 2.01 eV too high (62%). On the hollow site, which was tried afterwards, its +1/0 level was 0.43 eV too low (13%), and its 0/−1 level 0.92 eV too high (28%). Against 46 measured levels of main-group defects in bulk crystals, placed in the middle of such stacks' channels, HSE06 gave a value for 43, and was 0.13 eV off on average (7% of the gap). That missed our marks, but beat predicting no change between like cases. Against 24 measured levels of transition metals placed likewise, HSE06 was 0.18 eV off on average (13% of the gap). That passed our check. Against 9 measured levels in insulators, which are less surely assigned, HSE06 gave a value for 7, and was 0.54 eV off on average (8% of the insulator's calculated gap), mostly too low. That missed our marks, but beat predicting no change between like cases. Against 36 measured valence offsets at insulators, HSE06 was 0.73 eV off on average (36% of their size), mostly too low. That missed our marks, but beat predicting no change between like cases. HSE06's isotropic hyperfine couplings were a median of 22% from 9 measured ones. That missed our marks, but beat predicting no change between like cases. This stack's HSE06 barrier for holes from GaN into amorphous SiO₂, at its (0001) face, is 1.16 eV (53%) under the median of 4 laboratories' measurements, which span 1.4 eV. This stack's HSE06 barrier for holes from GaN into amorphous SiO₂, at its (000-1) face, is 1.60 eV (60%) under the median of 2 laboratories' measurements, which span 1.1 eV. This stack's HSE06 barrier for electrons from GaN into amorphous SiO₂, at its (0001) face, is 0.31 eV (11%) over one laboratory's measurement. This stack's HSE06 barrier for electrons from GaN into amorphous SiO₂, at its (000-1) face, is 1.10 eV (52%) over one laboratory's measurement. A 4×4 k-mesh moved r²SCAN's formation energies of seven defects by up to 0.03 eV (about 1%) in a stack on Si that is 12 Å wide, and a Si vacancy's by 0.18 eV (about 5%) in one of 11 Å. The search for forms had one round unless the method says two, and it can miss a lower one, above all in a glass. After one round, a harder search put some charge over 0.1 eV lower in r²SCAN in 18 of 70 random defects, by 0.55 eV on average (19% of those formation energies) and up to 1.3. After two, a third round did so in 8 of 50 others, by 0.47 eV on average (23% of those formation energies) and up to 1.0. A state with fewer than two unpaired electrons had our DFT code's light search for lower electronic states, and its standard one lowered none of 180 such states. In 139 defects, VASP's r²SCAN levels on the same structures differed by 0.02 eV on average (0.8% of the first layer's HSE06 gap). In 73 cases drawn at random, a wider search from another seed found a passivated form over 0.1 eV lower in r²SCAN for 21, by up to 3.44 eV (74% of its binding energy). In 69 cases, VASP's r²SCAN binding energy on the same structures differed by 0.03 eV on average (0.5%).", "notes": ["The lone interstitial: In HSE06's charge −1 it brings the new bonds Ga157–O213 and Si186–F267. Charge +1 is lower in part of the gap, with holes in a new bond between two of the stack's anions beside the F.", "Bare: The defect may have further levels in its own layer's wider gap, since a charge whose orbital lies in the bands of GaN can't be kept on it here.", "With the passivant: In HSE06 these atoms have left their sites in the clean stack, by up to 1.7 Å: in charge −1, O153, Si204 and O243. The energies and levels of such a charge include that rearrangement.", "With the passivant: The defect may have further levels in its own layer's wider gap, since a charge whose orbital lies in the bands of GaN can't be kept on it here."], "conventions": "Edges, levels and orbitals count from each functional's own valence edge of GaN, where that layer comes nearest to the bare defect, though a lone interstitial inside that layer counts from the edge at its own place. A built-in field makes that edge vary with depth, which moves any energy that changes the charge. A binding energy is what it takes to remove the passivant, and a reaction energy is negative where passivation gives energy off. An energy at an edge or at mid-gap has the Fermi level there in GaN, and each defect in its lowest held charge. Atoms keep their numbers in the clean stack, added ones follow those, and z runs across the layers. Each near atom is at its periodic image nearest the defect, so a bond may cross the cell's edge. An IAO charge is an atom's charge in our DFT code's intrinsic atomic orbitals.", "band_edges_eV": {"HSE06": {"GaN": {"valence": 0.0, "conduction": 3.21}, "amorphous SiO₂": {"valence": -1.04, "conduction": 6.43}}, "HISS": {"GaN": {"valence": 0.0, "conduction": 4.06}, "amorphous SiO₂": {"valence": -1.33, "conduction": 7.21}}, "TASK": {"GaN": {"valence": 0.0, "conduction": 3.11}, "amorphous SiO₂": {"valence": -0.92, "conduction": 7.57}}, "r²SCAN": {"GaN": {"valence": 0.0, "conduction": 2.36}, "amorphous SiO₂": {"valence": -0.76, "conduction": 5.6}}, "G₀W₀ from HSE06, in the bulk crystal, on HSE06's scale, with no like correction to the defect's levels": {"known_error": "G₀W₀'s edges aren't shown to be better than the hybrids'. It has no vertex terms or vibrations, its gap of Si is 1.41 eV, or 26% over the 1.12 measured at room temperature, and a start from r²SCAN made seven crystals' gaps 6 to 15% narrower.", "GaN": {"valence": -0.8, "conduction": 3.11}}}, "binding_energy_eV": {"against a free F atom": {"with both in charge +1": {"HSE06": 6.49, "HISS": 6.61, "r²SCAN": 6.69}, "with both in charge 0": {"HSE06": 5.43, "HISS": 5.76, "r²SCAN": 5.71}, "at the valence edge": {"HSE06": 3.88, "HISS": 3.54, "r²SCAN": 4.76}, "at mid-gap": {"HSE06": 5.48, "HISS": 5.57, "r²SCAN": 5.94}, "at the conduction edge": {"HSE06": 5.74, "HISS": 6.34, "r²SCAN": 5.73}}, "against interstitial F, as found at one place 4.2 Å into the amorphous SiO₂": {"at the valence edge, with that as the fluoride ion": {"HSE06": 2.94, "r²SCAN": 2.96}, "at mid-gap, with that as the fluoride ion": {"HSE06": 2.94, "r²SCAN": 2.96}, "at the conduction edge, with that as the fluoride ion": {"HSE06": 1.59, "r²SCAN": 1.57}, "at the valence edge, with that in its lowest charge, which in HSE06 is +1": {"HSE06": 1.56, "r²SCAN": 2.44}}}, "reaction_energy_at_mid-gap_eV": {"exchanging atoms with F₂ molecules": {"HSE06": -4.7, "HISS": -4.92, "r²SCAN": -5.08}, "from HF, giving off 1/2 H₂": {"HSE06": -1.8, "HISS": -1.88, "r²SCAN": -2.27}}, "effect on the gap of GaN": {"bare, it has a deep level in the gap; with the passivant, it has a deep level in the gap": ["HSE06", "HISS", "TASK"], "bare, it has a deep level in the gap; with the passivant, it has the charge +1 across the gap, as a fixed charge or an ionised donor": ["r²SCAN"]}, "lowest_held_charges_as_the_Fermi_level_rises_through_that_gap": {"bare": {"HSE06": ["+2", "0"], "HISS": ["+2", "0"], "TASK": ["+2", "0"], "r²SCAN": ["+2", "0"]}, "passivated": {"HSE06": ["+1", "−1"], "HISS": ["+1", "−1"], "TASK": ["+1", "−1"], "r²SCAN": ["+1"]}}, "charge_transition_levels_eV": {"bare": {"+2/+1, which are never the lowest together in HSE06": {"HSE06": 2.62, "HISS": 3.07, "TASK": 1.99, "r²SCAN": 1.93}, "+2/0": {"HSE06": 2.33, "HISS": 2.9, "TASK": 1.72, "r²SCAN": 1.67}, "+1/0, which are never the lowest together in HSE06": {"HSE06": 2.04, "HISS": 2.73, "TASK": 1.45, "r²SCAN": 1.41}}, "passivated": {"+1/0, which are never the lowest together in HSE06": {"HSE06": 3.1, "HISS": 3.58, "TASK": 2.54, "r²SCAN": 2.39}, "+1/−1": {"HSE06": 3.0, "HISS": 3.53, "TASK": 2.42, "r²SCAN": 2.39}, "0/−1, which are never the lowest together in HSE06": {"HSE06": 2.9, "HISS": 3.47, "TASK": 2.3, "r²SCAN": 2.39}}}, "agreement_of_the_functionals": {"spread_of_the_binding_energy_at_mid-gap": "0.46 eV, or 8% of HSE06's binding energy", "all_give_the_reaction_with_the_elements_one_sign": true}, "bare_at_mid-gap_in_HSE06": [{"charge": "+2", "net_spin_moment_mu_B": 0, "atoms": [{"atom": "Si204", "bonds_angstrom": {"O261": 1.569, "O243": 1.574, "O265": 1.621, "O245": 1.814}, "bond_angles_degrees": [86.1, 108.8, 110.6, 111.6, 116.0, 119.4], "iao_charge": 1.81, "iao_charge_in_the_clean_stack": 1.78}, {"atom": "Ga147", "bonds_angstrom": {"N134": 1.874, "N133": 1.875, "N131": 1.885}, "bond_angles_degrees": [115.8, 118.3, 118.9], "iao_charge": 0.98, "iao_charge_in_the_clean_stack": 0.96}, {"atom": "Ga136", "bonds_angstrom": {"N129": 1.873, "N122": 1.882, "N121": 1.901}, "bond_angles_degrees": [116.9, 117.0, 120.4], "iao_charge": 0.97, "iao_charge_in_the_clean_stack": 0.96}, {"atom": "O153", "bonds_angstrom": {"Si185": 1.613, "Ga150": 1.815}, "bond_angles_degrees": [128.6], "iao_charge": -0.87, "iao_charge_in_the_clean_stack": -0.81}], "distances_across_the_defect_angstrom": {"Si204–Ga147": 4.61}, "new_bonds_angstrom": {"Si204–O245": 1.81}, "broken_bonds_angstrom": {"Ga136–O153": 3.5}, "largest_move_of_a_host_atom_angstrom": {"within 5 Å": 1.33, "beyond": 0.44}, "included_correction_for_periodic_images_eV": 0.5}], "passivated_in_HSE06": [{"charge": "+1", "net_spin_moment_mu_B": 0, "atoms": [{"atom": "F267", "bonds_angstrom": {"Si204": 1.68, "Ga147": 2.196}, "bond_angles_degrees": [125.1], "iao_charge": -0.48}, {"atom": "Ga136", "bonds_angstrom": {"N129": 1.878, "N122": 1.9, "N121": 1.904}, "bond_angles_degrees": [113.6, 117.7, 118.6], "iao_charge": 0.97, "iao_charge_in_the_clean_stack": 0.96}, {"atom": "O153", "bonds_angstrom": {"Si185": 1.624, "Ga150": 1.851}, "bond_angles_degrees": [116.8], "iao_charge": -0.86, "iao_charge_in_the_clean_stack": -0.81}], "new_bonds_angstrom": {"Ga147–F267": 2.2, "Si204–F267": 1.68}, "broken_bonds_angstrom": {"Ga136–O153": 2.84}, "largest_move_of_a_host_atom_angstrom": {"within 5 Å": 0.46, "beyond": 0.27}, "included_correction_for_periodic_images_eV": 0.12, "near_atoms_angstrom": {"F267": [0.0, -0.08, 0.01], "Si204": [-0.45, 1.36, 0.74], "Ga147": [-0.1, -0.48, -2.15], "O261": [-1.27, 2.06, -0.41], "O243": [0.91, 2.1, 1.15], "O265": [-1.46, 1.08, 1.94], "N134": [0.39, 1.28, -2.67], "O254": [0.77, -0.62, 2.85], "N131": [-1.88, -1.03, -2.58], "N133": [1.17, -1.82, -2.63], "Ga139": [-1.01, 2.55, -2.11], "Ga150": [2.2, 1.8, -2.09], "O260": [2.24, -2.29, 1.49], "Si182": [1.13, -2.2, 2.66], "O229": [-2.58, -2.66, -0.02], "O153": [2.9, 2.36, -0.47], "Si185": [1.92, 3.22, 0.5], "Ga144": [-3.24, 0.28, -2.35], "N129": [2.49, 3.56, -2.86], "Ga136": [4.22, 4.06, -2.33], "N121": [-5.85, 2.79, -2.53], "N122": [5.06, -5.58, -2.67]}}, {"charge": "0", "net_spin_moment_mu_B": 1, "atoms": [{"atom": "F267", "bonds_angstrom": {"Si204": 1.67}, "iao_charge": -0.49}, {"atom": "Ga144", "bonds_angstrom": {"N126": 1.979, "N132": 2.009, "N131": 2.021}, "bond_angles_degrees": [105.8, 106.0, 107.4], "iao_charge": 0.61, "iao_charge_in_the_clean_stack": 0.97}, {"atom": "Ga136", "bonds_angstrom": {"N129": 1.879, "N121": 1.899, "N122": 1.901}, "bond_angles_degrees": [113.4, 117.9, 118.7], "iao_charge": 0.97, "iao_charge_in_the_clean_stack": 0.96}, {"atom": "O153", "bonds_angstrom": {"Si185": 1.622, "Ga150": 1.852}, "bond_angles_degrees": [118.2], "iao_charge": -0.86, "iao_charge_in_the_clean_stack": -0.81}], "new_bonds_angstrom": {"Si204–F267": 1.67}, "broken_bonds_angstrom": {"Ga136–O153": 2.86}, "largest_move_of_a_host_atom_angstrom": {"within 5 Å": 0.48, "beyond": 0.27}, "hirshfeld_spins": {"Ga144": 0.51}, "hyperfine_couplings_MHz": [{"atom": "Ga144", "isotope": "Ga-69", "isotropic": 3632.3, "principal_values": [3533.9, 3534.4, 3828.7]}, {"atom": "N131", "isotope": "N-14", "isotropic": 42.0, "principal_values": [38.9, 39.1, 48.1]}, {"atom": "N132", "isotope": "N-14", "isotropic": 38.2, "principal_values": [35.0, 35.1, 44.5]}, {"atom": "N126", "isotope": "N-14", "isotropic": 34.1, "principal_values": [30.6, 30.7, 41.0]}], "localised_orbitals": [{"eV": 2.42, "spin": "up", "filling": 1.0, "share_on_the_near_atoms": 0.62, "largest_shares": {"Ga144": 0.48, "N131": 0.08, "N126": 0.08, "N132": 0.08}}], "included_correction_for_periodic_images_eV": 0.0}, {"charge": "−1", "net_spin_moment_mu_B": 0, "atoms": [{"atom": "F267", "bonds_angstrom": {"Si204": 1.706, "Ga147": 2.074}, "bond_angles_degrees": [109.0], "iao_charge": -0.46}, {"atom": "Ga150", "bonds_angstrom": {"O243": 1.828, "N129": 1.962, "N135": 1.979, "N134": 1.982}, "bond_angles_degrees": [103.9, 105.0, 106.2, 110.2, 112.1, 119.0], "iao_charge": 0.95, "iao_charge_in_the_clean_stack": 0.95}, {"atom": "O153", "bonds_angstrom": {"Si185": 1.629, "Ga136": 1.79}, "bond_angles_degrees": [118.1], "iao_charge": -0.89, "iao_charge_in_the_clean_stack": -0.81}, {"atom": "Si204", "bonds_angstrom": {"O261": 1.593, "O265": 1.617, "F267": 1.706, "Ga144": 2.474}, "bond_angles_degrees": [99.0, 103.2, 103.6, 106.4, 106.8, 134.2], "iao_charge": 1.42, "iao_charge_in_the_clean_stack": 1.78}, {"atom": "O243", "bonds_angstrom": {"Si185": 1.629, "Ga150": 1.828}, "bond_angles_degrees": [115.9], "iao_charge": -0.86, "iao_charge_in_the_clean_stack": -0.9}], "new_bonds_angstrom": {"Ga144–Si204": 2.47, "Ga147–F267": 2.07, "Ga150–O243": 1.83, "Si204–F267": 1.71}, "broken_bonds_angstrom": {"Ga150–O153": 3.43, "Si204–O243": 4.19}, "largest_move_of_a_host_atom_angstrom": {"within 5 Å": 1.58, "beyond": 1.69}, "localised_orbitals": [{"eV": 0.81, "spin": "both", "filling": 1.0, "share_on_the_near_atoms": 0.71, "largest_shares": {"Si204": 0.23, "Ga144": 0.19, "O261": 0.1, "N131": 0.09}}], "included_correction_for_periodic_images_eV": 0.11}], "higher_forms_with_the_passivant": {"charge +1": {"r²SCAN": [{"eV_higher": 0.39, "net_spin_moment_mu_B": 0, "new_bonds_angstrom": {"Ga144–O261": 1.79, "Ga147–F267": 2.12, "Ga150–O243": 1.83, "Si204–O229": 1.62, "Si204–F267": 1.68}, "broken_bonds_angstrom": {"Ga139–O261": 3.35, "Ga143–O229": 3.5, "Ga150–O153": 3.4, "Si204–O243": 4.94}}]}, "charge 0": {"r²SCAN": [{"eV_higher": 0.48, "net_spin_moment_mu_B": 1, "new_bonds_angstrom": {"Si204–F267": 1.6}, "broken_bonds_angstrom": {"Ga136–O153": 3.1}}, {"eV_higher": 1.45, "net_spin_moment_mu_B": 1, "new_bonds_angstrom": {"Ga150–O243": 1.83, "Si204–F267": 1.64}, "broken_bonds_angstrom": {"Ga150–O153": 3.41, "Si204–O243": 3.93}}, {"eV_higher": 2.03, "net_spin_moment_mu_B": 1, "new_bonds_angstrom": {"Ga147–F267": 1.77}}]}, "charge −1": {"r²SCAN": [{"eV_higher": 0.72, "net_spin_moment_mu_B": 0, "new_bonds_angstrom": {"Si204–F267": 1.67}, "broken_bonds_angstrom": {"Ga136–O153": 2.84}}]}}, "run_times": ["r²SCAN relaxation in our DFT code, 41 runs (265 to 267 atoms): 59 to 2,345 s each on 16 vCPUs (AMD EPYC, Intel Xeon, Intel Xeon 6975P-C, Intel Xeon Platinum 8259CL).", "search of the defect's forms with the learned potential PET-MAD, 6 runs (265 to 267 atoms): 281 to 504 s each on 16 vCPUs (AMD EPYC, Intel Xeon).", "r²SCAN single point with a search for lower states in our DFT code, 6 runs (265 to 267 atoms): 183 to 795 s each on 16 vCPUs (AMD EPYC, Intel Xeon).", "r²SCAN rough single points on the proposed forms in our DFT code, 13 runs (265 to 267 atoms): 46 to 422 s each on 16 vCPUs (AMD EPYC, AMD EPYC 9755, Intel Xeon).", "relaxations with a learned potential, and not DFT, 16 runs (265 to 267 atoms): 7 to 16 s each on one shared H100.", "HSE06 relaxation in our DFT code, 4 runs (266 to 267 atoms): 371 to 1,480 s each on 16 vCPUs (AMD EPYC, Intel Xeon).", "HSE06 single point with a search for lower states in our DFT code, 4 runs (265 to 266 atoms): 35 to 41 s each on one H200.", "HSE06 relaxation in our DFT code, 3 runs (265 atoms): 18 to 27 s each on one H200.", "HISS single point with a search for lower states in our DFT code, 2 runs (265 to 266 atoms): 51 to 93 s each on one H200.", "HISS single point with a search for lower states in our DFT code, 2 runs (265 atoms): 812 to 1,510 s each on 32 vCPUs (Intel Xeon).", "TASK single point with a search for lower states in our DFT code, 4 runs (265 to 266 atoms): 142 to 323 s each on 16 vCPUs (AMD EPYC, Intel Xeon).", "r²SCAN relaxation in our DFT code, 15 runs (266 atoms): 12 to 34 s each on one H100.", "r²SCAN single point with a search for lower states in our DFT code, 4 runs (266 atoms): 14 to 24 s each on one H100.", "HSE06 relaxation in our DFT code, 3 runs (266 atoms): 19 to 28 s each on one H100.", "HSE06 single point with a search for lower states in our DFT code, 3 runs (266 atoms): 42 to 44 s each on one H100.", "HISS single point with a search for lower states in our DFT code, 3 runs (266 atoms): 56 to 60 s each on one H100.", "TASK single point with a search for lower states in our DFT code, 3 runs (266 atoms): 13 to 23 s each on one H100.", "HSE06 relaxation in our DFT code (267 atoms): 826 s on 32 vCPUs (AMD EPYC).", "HSE06 single point with a search for lower states in our DFT code, 3 runs (267 atoms): 870 to 1,222 s each on 32 vCPUs (AMD EPYC, Intel Xeon)."]}